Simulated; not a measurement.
{"formula": "CaMnO3", "space_group": "R-3", "property": "magnetocrystalline anisotropy and orbital moments", "method": {"name": "r²SCAN with spin–orbit coupling, in the projected form, by second variation", "program": "dft", "known_error": "On insulators with first-row d³ or high-spin d⁵ ions in our tests, it missed the measured anisotropy by up to 0.35 meV per magnetic atom. On eight of those in the DFT code, second variation missed by up to 0.13 meV, which was half of that crystal's measured value, and gave the wrong sign for one with a tiny anisotropy. r²SCAN has no unique form for spins that can tilt. On 60 random magnets with small cells, in the DFT code but with older PAW data and coarser k-meshes, the spin–orbit part in its multicollinear form, which we trust less, differed from the projected form's by a median of 21%, and had the other sign for 6. In the projected form, second variation came within 10% of self-consistent runs for 56 of the 58 of those that had both."}, "notes": ["Spin–orbit coupling is added to the collinear state by second variation. In r²SCAN the spin moments within atomic spheres are Mn ±2.52 μB. This calculation leaves out the U, so its moments and gap differ from the ground state's. Without spin–orbit coupling, and on a rough k-mesh, the gap is about 2.6 eV.", "The anisotropy is for 0 K, and includes the dipolar energy. We haven't tested the orbital moments against measurements.", "The remaining notes are on the crystal's structure and ground state.", "In our tests on oxides, the gap in r²SCAN with a U missed measured ones by 0.5 eV on average, and was about as often too wide as too narrow.", "r²SCAN+U can choose the wrong magnetic order, or give one to a crystal that really has none."], "caution": "Some of these results are doubtful; see the notes after them.", "values": {"anisotropy_constant_MJ_per_m3": 0.093, "anisotropy_energy_meV_per_magnetic_atom": 0.034, "easy_axis": "c", "direction_is_clear_of_the_known_error": false, "orbital_moments_μB": {"spins along c": {"Mn": -0.014}, "spins along a": {"Mn": -0.015}}}, "structure": {"cell": {"a": 5.159, "c": 15.006}, "sites": [["Ca", "6c", 0, 0, 0.1341], ["Mn", "6c", 0, 0, 0.3381], ["O", "18f", 0.0115, 0.3972, 0.9286]], "relaxed_in": "r²SCAN+U (U = 1.7 eV on Mn)", "starting_structure": "a calculated one from the Open Quantum Materials Database"}, "ground_state": {"method": "r²SCAN+U", "program": "dft", "energy_above_hull_meV_per_atom": 52, "magnetic_order": "antiferromagnetic"}, "notes_on_the_results": {"notes": ["In the calculated order, spins are opposed in all of the Mn–Mn pairs at 2.98 Å. The real crystal's pattern can be another.", "The easy axis comes out as c. Spins at right angles to it, along a, cost 0.0335 meV per magnetic atom more, so K = 0.093 MJ/m³. K is less than semilocal functionals usually miss by in an insulator, so which direction is easier isn't settled.", "In meV per magnetic atom, the energy along a less that along c is made of +0.0071 from spin–orbit coupling in second variation and +0.0265 from the dipolar fields between the atoms (without a sample's shape). Half the change in each element's spin–orbit energy is Ca −0.0006, Mn +0.0023, O +0.0056. That splits what two elements cause together equally between them, and would add up to the first part if second order were exact.", "Orbital moments are means over a site's atoms, projected on orthogonalised (Löwdin) atomic orbitals, in second variation, and positive where parallel to the atom's spin.", "The dipolar part is summed over the spin density of the run without spin–orbit coupling. It leaves out each atom's field on itself, taking an atom to be all the points that lie nearest to it. With touching spheres as the atoms, it would be +0.0284 meV per magnetic atom, in place of +0.0265.", "In its projected form, r²SCAN sees the spin density only along the direction that is being tested, so a tilt of the spins away from that direction has no exchange field.", "The finest k-mesh has 784 points, with a smearing of 0.05 eV. The directions are compared by their free energies at that smearing. The PAW data and the cutoff, of 594 eV, are the defaults of the DFT code.", "The remaining notes are on the crystal's structure and ground state.", "Another structure of this formula, one from the Materials Project in space group Pnma, lies 40 meV per atom below the crystal."]}, "run_times": {"this_property": ["r²SCAN single point (10 atoms, 98 k-points, spin-polarised): 14 s on 4 vCPUs (Intel Xeon).", "NumPy and SciPy, dipolar sum over the spin density: 7 s on 4 vCPUs (Intel Xeon).", "r²SCAN single point with force-theorem magnetic anisotropy, continued from the converged state, 2 runs (10 atoms, 98 k-points, spin-polarised): 35 s and 2.1 min (784-point k-mesh for the non-self-consistent bands) on 4 vCPUs (Intel Xeon).", "Together these used 12 vCPU-minutes."]}}